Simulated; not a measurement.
{"formula": "Cs2Sb4O7", "space_group": "P-1", "property": "electric field gradients and quadrupole couplings", "method": {"name": "r²SCAN", "program": "dft", "known_error": "In our tests on 74 crystals, 83 quadrupole couplings of various elements lay typically 10% from the measured ones, and within 25% four times in five, though small ones can be far off."}, "notes": ["The gradients are for atoms at rest. Vzz is the tensor's principal value of largest size. A coupling is the size of eQVzz/h, for the isotope's tabulated quadrupole moment Q (Stone, IAEA, INDC(NDS)-0833, 2021). A site's number counts its element's sites in the structure's order.", "Spin–orbit coupling is left out, which can move the gradients at and beside Sb. In our tests it moved some heavy elements' by next to nothing, and Bi's in Bi₂Se₃ by over half.", "The remaining notes are on the crystal's structure and ground state.", "The gap in r²SCAN is typically 20 to 30% too narrow, by our tests."], "caution": "Some of these results are doubtful; see the notes after them.", "values": {"sites": {"Cs1": {"Vzz_1e21_V_per_m2": -9.51, "asymmetry": 0.67, "isotope": "133Cs", "quadrupole_coupling_size_MHz": 0.789, "highest_NQR_line_MHz": 0.161}, "Cs2": {"Vzz_1e21_V_per_m2": 9.26, "asymmetry": 0.81, "isotope": "133Cs", "quadrupole_coupling_size_MHz": 0.768, "highest_NQR_line_MHz": 0.153}, "Sb1": {"Vzz_1e21_V_per_m2": -39.3, "asymmetry": 0.18, "Vzz_axis": "at 35° to its shortest bond (to O)", "isotope": "121Sb", "quadrupole_coupling_size_MHz": 516, "highest_NQR_line_MHz": 154}, "Sb2": {"Vzz_1e21_V_per_m2": -39.1, "asymmetry": 0.31, "Vzz_axis": "at 43° to its shortest bond (to O)", "isotope": "121Sb", "quadrupole_coupling_size_MHz": 514, "highest_NQR_line_MHz": 151}, "Sb3": {"Vzz_1e21_V_per_m2": -37.5, "asymmetry": 0.16, "Vzz_axis": "at 43° to its shortest bond (to O)", "isotope": "121Sb", "quadrupole_coupling_size_MHz": 492, "highest_NQR_line_MHz": 147}, "Sb4": {"Vzz_1e21_V_per_m2": -37.4, "asymmetry": 0.25, "Vzz_axis": "at 42° to its shortest bond (to O)", "isotope": "121Sb", "quadrupole_coupling_size_MHz": 491, "highest_NQR_line_MHz": 146}, "O1": {"Vzz_1e21_V_per_m2": 7.83, "asymmetry": 0.31, "isotope": "17O", "quadrupole_coupling_size_MHz": 4.85, "highest_NQR_line_MHz": 1.43}, "O2": {"Vzz_1e21_V_per_m2": 8.15, "asymmetry": 0.76, "isotope": "17O", "quadrupole_coupling_size_MHz": 5.04, "highest_NQR_line_MHz": 1.39}, "O3": {"Vzz_1e21_V_per_m2": 8.25, "asymmetry": 0.73, "isotope": "17O", "quadrupole_coupling_size_MHz": 5.1, "highest_NQR_line_MHz": 1.41}, "O4": {"Vzz_1e21_V_per_m2": 7.48, "asymmetry": 0.46, "isotope": "17O", "quadrupole_coupling_size_MHz": 4.63, "highest_NQR_line_MHz": 1.34}, "O5": {"Vzz_1e21_V_per_m2": 7.26, "asymmetry": 0.62, "isotope": "17O", "quadrupole_coupling_size_MHz": 4.49, "highest_NQR_line_MHz": 1.27}, "O6": {"Vzz_1e21_V_per_m2": 8.23, "asymmetry": 0.75, "isotope": "17O", "quadrupole_coupling_size_MHz": 5.09, "highest_NQR_line_MHz": 1.4}, "O7": {"Vzz_1e21_V_per_m2": 8.17, "asymmetry": 0.81, "isotope": "17O", "quadrupole_coupling_size_MHz": 5.06, "highest_NQR_line_MHz": 1.38}}}, "structure": {"cell": {"a": 7.269, "b": 8.35, "c": 10.192, "alpha": 102.5, "beta": 93.74, "gamma": 101.68}, "sites": [["Cs", "2i", 0.1832, 0.313, 0.4603], ["Cs", "2i", 0.2282, 0.6893, 0.8436], ["Sb", "2i", 0.0374, 0.8336, 0.2288], ["Sb", "2i", 0.2285, 0.1467, 0.0521], ["Sb", "2i", 0.3304, 0.5768, 0.1627], ["Sb", "2i", 0.4656, 0.0436, 0.6544], ["O", "2i", 0.0271, 0.0633, 0.1537], ["O", "2i", 0.0971, 0.5976, 0.2444], ["O", "2i", 0.0822, 0.2793, 0.9614], ["O", "2i", 0.3, 0.8756, 0.1836], ["O", "2i", 0.3338, 0.0118, 0.457], ["O", "2i", 0.3367, 0.3515, 0.2037], ["O", "2i", 0.496, 0.2927, 0.6722]], "relaxed_in": "r²SCAN", "starting_structure": "a calculated one from the Open Quantum Materials Database"}, "ground_state": {"method": "r²SCAN", "program": "dft", "energy_above_hull_meV_per_atom": 0, "magnetic_order": "none"}, "notes_on_the_results": {"notes": ["By Löwdin's projections, Sb1's p orbital along the axis of Vzz holds 0.89 electrons, and the two across it 0.54 each on average; Sb2's p orbital along the axis of Vzz holds 0.90 electrons, and the two across it 0.54 each on average; Sb3's p orbital along the axis of Vzz holds 0.89 electrons, and the two across it 0.54 each on average. These counts move charge from anions to cations, so they compare only between sites with like neighbours, and to about 0.03 electron. In our tests such counts followed large changes of a gradient, but not always those of about 10%.", "Where the asymmetry is near 1, Vzz's sign and axis say little.", "The remaining notes are on the crystal's structure and ground state.", "An estimate puts this formula's other structure higher. It rests on a stored DFT result in the DFT code's r²SCAN+rVV10, shifted by a fit to the scale of the DFT code's r²SCAN. Only the shift depends on a structure that a learned potential relaxed."]}, "run_times": {"this_property": ["r²SCAN single point with electric field gradients (26 atoms, 72 k-points): 16 s on 16 vCPUs (AMD EPYC).", "r²SCAN single point (26 atoms, 72 k-points): 50 s on 16 vCPUs (Intel Xeon).", "Together these used 18 vCPU-minutes."]}}